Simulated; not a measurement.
{"material": "amorphous Ge₅₀Si₅₀ oxide", "family": "silicate glasses and oxynitrides", "design": {"base": "Si", "second": "Ge", "second_percent": 50, "third": null, "third_percent": 0, "fourth": null, "fourth_percent": 0, "nitrogen": 0}, "nominal_atomic_percent": {"Ge": 16.67, "O": 66.67, "Si": 16.67}, "method": "One cell of this glass, which learned potentials quenched from the melt and DFT then relaxed. One cell's values scatter about the glass's. Springs kept the hot anions from pairing. So fast a quench leaves more disorder than a real glass has, and the composition may really crystallise or unmix. VASP then calculated the cells in r²SCAN+rVV10 at one k-point, without spin. A cell counts as relaxed if no force is over 0.15 eV/Å. A learned potential proposes how the ions follow a strain or a field, and directions in which it slides are pinned. That can leave one cell's modulus a fifth too high. The moduli are Voigt's averages, an upper bound. Neighbours are counted within 1.32 times the cation's usual distance to its three nearest anions, and their means are over the cations. The mean bond length averages each kind of bond's median. The formation energy is from the elements' crystals and molecules, whose runs had their own cutoff and k-meshes, with no correction. The electrons' responses are plain r²SCAN's. The spectrum is of independent electrons on a finer mesh, with the empty bands raised by HSE06's shift. Tauc's line is fitted where α is 30,000 to 200,000 per cm, and no gap is given where it ends well below the cells' lowest transitions. The index is at 633 nm, from ε∞ in a finite field, with that spectrum's dispersion.", "check_against_measurements": {"summary": "Against measurements on dense films and bulk glasses of oxides and oxynitrides, this method's mean error, and its root-mean-square error in a change, were: density 1% low and 5% (45 cases); Young's modulus 18% low and 21% (29 cases); index 1% high and 3% (34 cases); dielectric constant κ 3% low and 37% (76 cases); Tauc gap 13% low and 23% (31 cases, and 1 with no value). Over amorphous materials of all sorts, they were 1% high and 2% for 50 bond lengths, and 1% high and 13% for 53 coordination numbers. No formation energy or thermal conductivity was compared.", "properties": {"density": {"bar": "met", "least_change_taken_as_resolved": "12%"}, "Young's modulus": {"bar": "missed, with an error in a change of 21% (23% among films), against a bar of 11% and 64% for predicting no change", "least_change_taken_as_resolved": "26%"}, "refractive index": {"bar": "missed, with an error in a change of 4.1% among films, against a bar of 3.5% and 19% for predicting no change", "least_change_taken_as_resolved": "7%"}, "dielectric constant κ": {"bar": "missed, with an error in a change of 37% (45% among films), against a bar of 15% and 90% for predicting no change", "least_change_taken_as_resolved": "57%"}, "Tauc gap": {"bar": "missed, with an error in a change of 23%, against a bar of 9% and 39% for predicting no change", "least_change_taken_as_resolved": "26%"}, "mean bond length": {"bar": "missed, with an error in a change of 2.7% among films, against a bar of 2% and 22% for predicting no change", "least_change_taken_as_resolved": "4%"}, "mean coordination number": {"bar": "missed, with an error in a change of 13% (15% among films), against a bar of 10% and 69% for predicting no change", "least_change_taken_as_resolved": "17%"}}}, "atoms_in_the_cell": {"Ge": 17, "O": 68, "Si": 17}, "density_g_per_cm3": 2.936, "youngs_modulus_gpa": 51.174, "mean_coordination": 4.0, "mean_bond_length_angstrom": 1.682, "formation_energy_ev_per_atom": -2.363, "static_dielectric_constant": 4.522, "refractive_index": 1.538, "tauc_gap_ev": 5.664, "bulk_modulus_gpa": 29.301, "shear_modulus_gpa": 21.165, "electronic_dielectric_constant": 2.334, "hse06_gap_between_levels_at_gamma_ev": 5.746, "failures": [], "structure_from_the_learned_potential": {"cubic_cell_side_angstrom": 11.734, "positions_angstrom": {"Ge": [[4.24, 0.3, 4.837], [7.793, 3.519, 11.27], [8.077, 5.858, 1.597], [0.974, 0.142, 0.591], [6.004, 6.788, 3.866], [8.196, 7.196, 6.297], [8.994, 8.362, 11.24], [9.548, 3.167, 8.783], [2.836, 2.52, 3.279], [8.657, 9.762, 8.243], [1.52, 0.537, 9.162], [2.45, 3.575, 9.775], [0.047, 7.644, 10.091], [10.832, 5.919, 7.483], [6.427, 9.859, 0.446], [6.942, 4.286, 7.211], [10.426, 4.741, 3.413]], "O": [[9.348, 3.606, 10.464], [10.757, 8.451, 11.271], [3.107, 5.03, 6.5], [7.964, 3.166, 8.075], [2.971, 9.466, 7.398], [1.14, 2.731, 3.027], [0.494, 0.232, 7.793], [1.872, 8.475, 0.608], [2.587, 6.164, 4.174], [10.004, 10.731, 7.673], [2.051, 2.169, 8.852], [5.734, 8.447, 11.447], [5.87, 10.002, 2.083], [0.71, 11.686, 10.607], [8.261, 1.65, 4.696], [1.764, 6.05, 1.692], [5.939, 11.302, 11.364], [3.666, 8.65, 9.838], [10.725, 6.781, 9.003], [9.201, 5.885, 2.938], [2.757, 6.986, 8.102], [10.692, 3.639, 2.077], [7.412, 7.304, 4.752], [8.527, 6.808, 0.185], [3.037, 11.437, 9.008], [8.661, 8.577, 9.529], [11.55, 1.333, 1.093], [0.676, 6.032, 6.77], [1.069, 8.745, 9.178], [4.834, 8.02, 3.55], [1.625, 4.736, 8.787], [1.096, 6.49, 10.901], [3.001, 0.86, 3.765], [3.215, 9.757, 2.452], [10.387, 1.28, 6.166], [10.035, 3.673, 4.79], [2.123, 3.028, 11.413], [3.708, 2.879, 1.818], [4.58, 1.852, 11.316], [1.166, 8.174, 3.106], [6.615, 4.481, 10.446], [9.874, 6.689, 6.23], [7.955, 4.185, 1.125], [5.101, 5.625, 4.802], [3.675, 6.745, 11.691], [7.498, 5.933, 7.277], [2.605, 0.705, 0.826], [6.532, 6.344, 2.256], [5.444, 4.408, 8.057], [10.127, 1.522, 8.746], [10.627, 1.43, 3.55], [7.237, 1.875, 11.431], [7.616, 11.021, 8.812], [3.444, 3.606, 4.454], [0.78, 10.523, 1.687], [0.058, 5.762, 3.747], [5.594, 1.372, 4.585], [10.54, 4.231, 7.832], [4.79, 10.441, 4.444], [5.302, 6.555, 9.673], [5.277, 10.749, 7.796], [6.865, 0.899, 6.802], [3.987, 4.288, 10.125], [3.468, 0.222, 6.4], [5.907, 1.167, 9.244], [6.676, 3.431, 5.732], [8.058, 8.832, 6.893], [8.171, 9.628, 0.411]], "Si": [[2.591, 8.485, 8.633], [3.267, 2.141, 0.453], [11.459, 2.241, 2.414], [10.644, 0.502, 7.575], [2.118, 6.894, 0.361], [2.058, 5.664, 7.53], [5.344, 4.939, 9.58], [4.684, 9.555, 3.097], [6.416, 0.112, 8.135], [1.359, 6.54, 3.199], [3.682, 10.906, 7.619], [1.744, 9.257, 2.017], [9.834, 2.021, 4.829], [3.555, 5.131, 4.952], [6.859, 1.831, 5.476], [5.928, 1.098, 10.864], [4.6, 7.616, 10.664]]}}, "structure_relaxed_by_dft": {"cubic_cell_side_angstrom": 11.656, "positions_angstrom": {"Ge": [[4.188, 0.298, 4.811], [7.757, 3.492, 11.18], [7.985, 5.798, 1.601], [0.949, 0.15, 0.566], [5.92, 6.736, 3.842], [8.124, 7.169, 6.24], [8.93, 8.307, 11.194], [9.508, 3.142, 8.714], [2.81, 2.5, 3.263], [8.618, 9.711, 8.203], [1.562, 0.503, 9.083], [2.417, 3.564, 9.731], [0.049, 7.582, 10.033], [10.742, 5.902, 7.398], [6.399, 9.828, 0.477], [6.913, 4.226, 7.155], [10.328, 4.726, 3.408]], "O": [[9.321, 3.624, 10.388], [10.693, 8.387, 11.229], [3.083, 4.961, 6.518], [7.906, 3.084, 8.034], [2.975, 9.34, 7.315], [1.137, 2.777, 2.944], [0.558, 0.248, 7.685], [1.842, 8.414, 0.599], [2.562, 6.11, 4.2], [10.004, 10.632, 7.648], [2.191, 2.106, 8.832], [5.737, 8.398, 11.406], [5.846, 9.972, 2.116], [0.695, 11.597, 10.505], [8.204, 1.602, 4.595], [1.777, 6.0, 1.71], [5.868, 11.235, 11.282], [3.664, 8.623, 9.79], [10.632, 6.74, 8.937], [9.079, 5.86, 2.97], [2.725, 6.883, 8.159], [10.581, 3.652, 2.043], [7.315, 7.315, 4.711], [8.459, 6.741, 0.193], [3.048, 11.265, 8.969], [8.565, 8.529, 9.491], [11.455, 1.364, 1.031], [0.676, 6.034, 6.712], [1.06, 8.704, 9.126], [4.739, 7.95, 3.493], [1.504, 4.638, 8.719], [1.101, 6.413, 10.827], [2.907, 0.839, 3.773], [3.187, 9.744, 2.406], [10.291, 1.256, 6.126], [9.949, 3.644, 4.772], [2.097, 3.056, 11.382], [3.736, 2.849, 1.831], [4.551, 1.893, 11.21], [1.171, 8.135, 3.108], [6.566, 4.456, 10.376], [9.813, 6.695, 6.133], [7.879, 4.121, 1.135], [5.068, 5.579, 4.831], [3.682, 6.705, 11.629], [7.502, 5.866, 7.23], [2.585, 0.71, 0.813], [6.424, 6.259, 2.237], [5.407, 4.37, 7.986], [10.141, 1.514, 8.707], [10.598, 1.427, 3.513], [7.22, 1.837, 11.292], [7.628, 11.027, 8.744], [3.414, 3.551, 4.47], [0.737, 10.467, 1.675], [0.034, 5.748, 3.739], [5.529, 1.368, 4.474], [10.434, 4.207, 7.695], [4.725, 10.347, 4.459], [5.317, 6.553, 9.589], [5.296, 10.594, 7.74], [6.777, 0.869, 6.689], [3.917, 4.36, 10.039], [3.487, 0.23, 6.407], [5.814, 1.154, 9.133], [6.657, 3.404, 5.653], [7.983, 8.796, 6.859], [8.143, 9.588, 0.458]], "Si": [[2.582, 8.416, 8.596], [3.254, 2.148, 0.457], [11.374, 2.265, 2.357], [10.618, 0.488, 7.523], [2.121, 6.832, 0.367], [2.013, 5.603, 7.515], [5.31, 4.936, 9.498], [4.632, 9.5, 3.084], [6.38, 0.105, 8.048], [1.355, 6.503, 3.208], [3.701, 10.771, 7.568], [1.717, 9.212, 2.0], [9.768, 1.991, 4.779], [3.526, 5.074, 4.973], [6.803, 1.805, 5.368], [5.876, 1.101, 10.753], [4.603, 7.584, 10.604]]}}, "run_times": ["melt and quench on the learned potential PET-MAD-S 1.6 (with VASP's single points, to correct its pressure), 6 runs (102 atoms): 4,140 to 12,343 s each on 4 vCPUs (AMD EPYC, Intel Xeon).", "r²SCAN+rVV10 relaxation in VASP, 6 runs (102 atoms): 660 to 1,253 s each on 16 vCPUs (AMD EPYC, Intel Xeon).", "r²SCAN response to a field in VASP, 4 runs (102 atoms): 1,371 to 3,513 s each on 16 vCPUs (AMD EPYC, Intel Xeon).", "r²SCAN+rVV10 force constants in VASP, 4 runs (102 atoms): 1,159 to 1,929 s each on 16 vCPUs (AMD EPYC).", "r²SCAN+rVV10 elastic constants in VASP, 6 runs (102 atoms): 1,982 to 3,328 s each on 16 vCPUs (AMD EPYC, Intel Xeon).", "HSE06 levels in VASP, 4 runs (102 atoms): 207 to 339 s each on 16 vCPUs (AMD EPYC).", "r²SCAN optical spectrum in VASP, 4 runs (102 atoms): 770 to 1,156 s each on 16 vCPUs (AMD EPYC, Intel Xeon).", "r²SCAN response to a field in VASP (again, by damped steps, as the Born charges had missed their sum rule), 2 runs (102 atoms): 1,600 to 3,759 s each on 16 vCPUs (AMD EPYC, Intel Xeon)."]}